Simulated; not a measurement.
{"formula": "Cd2V2O7", "space_group": "P-1", "property": "refractive index and optical absorption", "method": {"name": "r²SCAN by independent particles, moved to HSE06's gap, without excitons, local fields, phonons or spin–orbit coupling", "program": "dft", "known_error": "In our tests on 54 crystals with direct gaps over 1.2 eV, it missed the refractive index measured below the gap by 3% on average, while Abbe numbers were about a quarter too high, and absorption near the edge was often only half the measured."}, "notes": ["The onsets share the error of HSE06's gap. In our tests on 35 oxides of early transition metals to which it gave over 4 eV, HSE06's gap was always wider than the measured one, mostly an edge of absorption, by 1.0 eV on average.", "Coordinates of k are in the reciprocal axes of the conventional cell.", "The remaining notes are on the crystal's structure and ground state.", "A real form can lie above another if it is made at high pressure or temperature. DFT can also misrank two forms, as r²SCAN puts rutile above anatase, and hcp Co above bcc.", "In our tests on thirteen oxides of pentavalent V, the gap in r²SCAN was from 13% narrower than the measured one to 30% wider, and more often wider."], "values": {"refractive_index_at_long_wavelengths": 2.13, "electronic_permittivity": 4.55, "refractive_index_at_589_nm": 2.2, "refractive_index_at_589_nm_by_polarisation": {"at 16° from c": 2.13, "nearly perpendicular to the bc plane": 2.23, "at 9° from b": 2.25}, "birefringence_at_long_wavelengths": 0.1, "birefringence_at_589_nm": 0.115, "abbe_number": 22, "onset_of_direct_absorption_at_1_per_μm_eV": 4.2, "onset_above_band_gap_eV": 0.04, "onset_of_direct_absorption_at_10_per_μm_eV": 4.42, "direct_absorption_at_589_nm_per_μm": 0, "efficiency_of_an_ideal_solar_cell_0.5_μm_thick_by_direct_absorption_percent": 0.0}, "structure": {"cell": {"a": 6.591, "b": 6.902, "c": 7.009, "alpha": 83.19, "beta": 63.95, "gamma": 79.79}, "sites": [["Cd", "2i", 0.2421, 0.339, 0.3367], ["Cd", "2i", 0.2508, 0.968, 0.7436], ["V", "2i", 0.228, 0.4554, 0.8439], ["V", "2i", 0.2903, 0.8356, 0.2418], ["O", "2i", 0.0505, 0.4145, 0.1319], ["O", "2i", 0.1383, 0.9562, 0.1095], ["O", "2i", 0.1396, 0.6681, 0.4181], ["O", "2i", 0.2711, 0.2945, 0.666], ["O", "2i", 0.3447, 0.006, 0.3755], ["O", "2i", 0.3812, 0.6451, 0.7455], ["O", "2i", 0.4577, 0.29, 0.9342]], "relaxed_in": "r²SCAN", "starting_structure": "a measured one from the Crystallography Open Database"}, "ground_state": {"method": "r²SCAN", "program": "dft", "energy_above_hull_meV_per_atom": 6, "magnetic_order": "none"}, "notes_on_the_results": {"notes": ["Every transition is moved up by 1.19 eV, which makes the least direct gap 4.17 eV, as in HSE06. That is also its band gap.", "The transition across r²SCAN's least direct gap, at a point near k = (0.31, −0.32, 0.05), is weak: its Kane energy 2|p|²/m is 0.06 eV, as a mean over polarisations. The first transition at that point whose mean Kane energy is 1 eV or more lies 2.23 eV higher.", "Some polarisation reaches 1 per μm at 4.18 eV, and at 4.29 eV all of them do, a spread of 0.11 eV. The first polarisation lies at 38° from b and the last at 18° from c, 75° apart.", "Up to 11 eV, the mean ε₂, smoothed by 0.1 eV, has a peak of 6.9 at 7.6 eV.", "The remaining notes are on the crystal's structure and ground state.", "The crystal lies 6 meV per atom above another structure of this formula, one from the Materials Project in space group C2/m."]}, "run_times": {"this_property": ["HSE06 single point with band energies (22 atoms, 36 k-points, bands at 9 k-points): 34 s on 16 vCPUs (AMD EPYC).", "r²SCAN single point with independent-particle optics (22 atoms, 64 k-points, 191 bands, k·p interpolation between the k-points): 40 s on 16 vCPUs (AMD EPYC).", "r²SCAN single point with independent-particle optics (22 atoms, 64 k-points, 1 k-point for the optics, 54 empty bands): 19 s on 16 vCPUs (AMD EPYC).", "Together these used 25 vCPU-minutes."]}}